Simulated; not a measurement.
{"film": "amorphous SiBCN with 8% H", "gas": "Xe", "method": "Plane-wave PAW DFT in VASP 6.6.1, at Γ, in fixed periodic cells with one neutral molecule or atom of the gas. The learned potential PET-MAD-S 1.6, with D3, proposed the sites and paths, and chose the optimiser's steps. Any structure here was then relaxed on r²SCAN+rVV10's own forces, with a cutoff of 400 eV and VASP's standard PAW datasets for most non-metals. Those settings also gave the vibrations, and leave multiple bonds such as N₂'s about 1% too long. Energies are single points at those structures, with more accurate datasets and a cutoff of 600 eV, in r²SCAN+rVV10, rev-vdW-DF2, PBE0-D3(BJ) and r²SCAN. The last lacks long-range dispersion, and any of them may prefer another site or path than the first's. Spin is assumed to be absent. Energies have no zero-point or thermal term, unless they say so.", "cells": "The film is modelled by 5 periodic cells, with no surface, which were chosen from 12 for a low energy and a wide gap. Each was built from chosen groups, with no dangling bond, by Wooten, Winer and Weaire's bond switching on our own rough springs, at a chosen 2.3 g/cm³, so its chemistry is assumed, and a deposited film has more defects. The learned potential PET-MAD-S 1.6 then relaxed each, with or without a brief anneal, and kept whichever of 20 or more local disturbances lowered it, and r²SCAN+rVV10 relaxed it to zero stress. Relaxing them broke a few bonds in four of the five, so their gaps may be those of defects. This case tried 5 of them, with their atoms relaxed again in VASP.", "check_against_measurements": "This case has no verdict of its own. r²SCAN+rVV10's medians, with zero-point energy, were compared with measurements by marks that were set beforehand. Plain, melt-quenched amorphous SiO₂ passes, against silica glass. For He, Ne, H₂, O₂, Ar and N₂ the barriers to diffusion are off by 0.11 eV (14%) on average, and the permeabilities, at 200 to 1,000 °C, by a factor of 5. With Kr too, the permeabilities' activation energies are off by 0.16 eV (19%). Ar's barriers are too high, and O₂'s and N₂'s too low. SiO₂ of ordinary density that was built by bond switching is too open: its permeabilities are about 30 times too high, and their activation energies just miss their mark of 25%. A looser set of four barriers to diffusion, whose real films may differ from these cells, is off by 44%, and misses its mark of 35%. He's in amorphous ZrSiO₄ is within 1%, and water's is too low by under 10% in SiO₂ and by about a quarter in porous SiCOH, but H₂'s in hydrogenated carbon is six times too high. Against membranes that probably have pores or defects, with no mark, the activation energies of He and H₂ in SiC:H are six to eight times too high, and in the most methylated SiCOH, He's is about 20% too high and CO₂'s a third of the measured one. So a deposited film may pass a gas far more easily than these cells do.", "known_errors": "These are of the barrier to permeation in r²SCAN+rVV10, with percentages of the values' mean size. A case's cells scatter by 0.42 eV (37%) on average, as a standard deviation, so a median of five is itself rough. In cells of 22 films, nearly all of light elements, eight k-points or single points in a second code (our DFT code) each moved it by under 0.01 eV (under 1%) on average. Relaxing at the final settings moved it by 0.02 eV (1%), mostly through one cell that fell by a fifth. In the learned potential, eight copies of the cell with one molecule lowered it by 0.04 eV (3%) on average, and by up to 0.12 eV, in the 20 that converged. A harder search from another seed gave the same value, to 0.03 eV, in 24 of 28 cells, a lower one in two, a higher one in one, and no path in one. ", "film_alone": {"atoms_in_a_cell": {"Si": 28, "B": 24, "N": 54, "C": 8, "H": 10}, "density_g_per_cm3": 2.39, "median_gap_at_Γ_eV": {"r²SCAN+rVV10": 2.67, "rev-vdW-DF2": 2.27, "PBE0-D3(BJ)": 4.09, "r²SCAN": 2.69}}, "definitions": "A cell's path is the lowest that was found on which the gas can go on without end, in any one direction, through the periodic film. A window is a narrow place between two voids, and a top is a maximum of the energy along a path. The barrier to permeation is the highest top's energy minus the free gas's, and is negative where the whole path lies below that. The barrier to diffusion is that top's energy minus the cell's lowest site's, for a gas that has come to equilibrium among the sites. The gas has to stay whole, with no new covalent bond, though it may bind to a metal's ion, and H₂O, NH₃, HF and H₂ to any cation. Nothing here includes pinholes, cracks, grain boundaries, pores wider than a cell or transport after a reaction, any of which can carry far more in a real film. The potential searched the windows, dropping any hop in which the gas reacts, and it alone shows that a path joins up. DFT converged those of its tops that could be the highest, and their rivals, and then relaxed to both sides of the highest. A ring is a loop of the film's bonds at that top. The gas is followed in straight lines from the top to the minima on both sides, and may cross the smallest ring well before or after the top, which counts only if that ring is still whole. A larger ring is also named if one was found around the gas at the top. A top's lowest vibration is taken for the one along the path, and is left out. The gas's vibrations are harmonic, with the film held. One whose force constant is negative or under 0.05 eV/Å² is listed as soft, and is raised to that wherever it's used. The film's strain energy is that of its atoms as they stand, with the gas taken away, minus the relaxed film's. Two of the film's atoms count as bonded up to 0.33 Å beyond their covalent radii's sum, but not a metal to a metal, Si or Ge, nor two cations that only share an edge. A bond is listed as broken or made only if their distance also changes by more than 0.5 Å.", "cells_with_a_value": 5, "doubts": ["Some of these results are doubtful; see the notes after them."], "median_barrier_to_permeation_eV": {"r²SCAN+rVV10": 3.33, "rev-vdW-DF2": 3.34, "PBE0-D3(BJ)": 2.97, "r²SCAN": 3.76}, "methods_with_dispersion_agree_on_that": {"on_the_sign": true, "spread_eV": 0.37, "as_a_percent_of_r²SCAN+rVV10's": 11}, "median_barrier_to_diffusion_eV": {"r²SCAN+rVV10": 3.61, "rev-vdW-DF2": 3.52, "PBE0-D3(BJ)": 3.31, "r²SCAN": 3.7}, "r²SCAN+rVV10's_medians_with_the_gas's_zero-point_energy_eV": {"permeation": 3.35, "diffusion": 3.62}, "rough_permeability": {"about": "By transition-state theory at each cell's highest top alone: (kT/h) × (q_top/q_gas) × exp(−E/kT) × L²/(3V) ÷ RT. E is the barrier to permeation with no zero-point energy, L the path's repeat and V the cell's volume. q_top is the partition function of the gas's vibrations there, less the lowest, and q_gas the free ideal gas's in a unit volume, both from the bottoms of their wells. Every method takes r²SCAN+rVV10's vibrations. For a dilute gas, the flux through a film is this times the difference in pressure, divided by the thickness. It leaves out other paths and tops, tunnelling, the film's own motion and any change in the film on heating. It's therefore uncertain by a power of ten at best, and by many where the barrier is high, the film is cold or the cells differ.", "median_log10_of_mol_per_m_s_Pa": {"25 °C": {"r²SCAN+rVV10": -71.2, "rev-vdW-DF2": -71.3, "PBE0-D3(BJ)": -65.2, "r²SCAN": -78.5}, "200 °C": {"r²SCAN+rVV10": -50.2, "rev-vdW-DF2": -50.3, "PBE0-D3(BJ)": -46.5, "r²SCAN": -54.9}, "400 °C": {"r²SCAN+rVV10": -39.6, "rev-vdW-DF2": -39.7, "PBE0-D3(BJ)": -37.0, "r²SCAN": -42.9}}, "r²SCAN+rVV10's_in_each_cell": {"25 °C": [-71.2, -47.4, -71.4, -118.8, -66.9], "200 °C": [-50.2, -35.2, -50.4, -80.2, -47.6], "400 °C": [-39.6, -29.1, -39.7, -60.7, -37.8]}}, "by_cell": {"cell 1": {"search": "The potential tried 71 windows and relaxed 6 hops among 31 sites, in 7,434 force calls. The path repeats after 11.1 Å. DFT was run at 1 of its 4 tops, and at 0 of rival paths.", "highest_top": {"energy_above_the_free_gas_eV": {"r²SCAN+rVV10": 3.33, "rev-vdW-DF2": 3.34, "PBE0-D3(BJ)": 3.01, "r²SCAN": 3.76}, "r²SCAN+rVV10": {"it_is": "a converged saddle", "zero-point_energy_above_the_free_gas's_eV": 0.02, "gas's_wavenumbers_per_cm": [90, 180], "nearest_contacts_Å": "Xe···H 2.51, Xe···N 2.73, Xe···N 2.79, Xe···N 2.91, Xe···Si 2.97, Xe···N 3.01", "gas's_Bader_charge": 0.04, "from_its_centre_to_the_untouched_film's_nearest_atom_Å": 1.71, "film's_largest_move_Å": "H 1.24", "film's_strain_energy_eV": 1.43, "film's_bonds_changed": "none", "film's_atoms_within_4_Å_of_that_centre": "H 1.86 0.29 -1.65; N -1.85 -1.58 -1.24; N 1.50 1.69 1.63; N 2.69 0.26 -1.07; Si 2.58 1.44 0.28; N -2.87 -0.17 0.89; B -2.15 -0.50 -2.11; Si -2.55 -1.74 0.28; N -1.50 -2.72 1.18; H 1.89 -1.95 -2.01; H -1.59 2.40 1.84; N -0.99 3.06 1.35; B -3.45 0.69 -0.10; Si 0.56 3.05 2.01; Si 1.36 1.07 3.27; C -3.29 0.43 -1.65; B -2.99 -0.01 2.33; H 0.85 -1.23 3.58; N 0.49 -0.31 3.84; N -1.69 -0.50 -3.47; B 3.54 -0.88 -1.41; C 2.39 3.04 -0.61; N -2.19 -0.88 3.13"}}, "barrier_to_diffusion_eV": {"r²SCAN+rVV10": 3.51, "rev-vdW-DF2": 3.49, "PBE0-D3(BJ)": 3.31, "r²SCAN": 3.47}, "the_step_across_that_top_in_r²SCAN+rVV10": {"gas's_move_Å": 6.0, "film's_largest_move_Å": 0.5, "smallest_ring_found_that_the_gas_passes_through": "Si₈B₃N₁₁", "top_above_the_minima_on_its_two_sides,_at_the_relaxations'_settings_eV": [3.46, 3.47]}}, "cell 2": {"search": "The potential tried 71 windows and relaxed 7 hops among 20 sites, in 7,235 force calls. The path repeats after 11.1 Å. DFT was run at 1 of its 3 tops, and at 0 of rival paths.", "highest_top": {"energy_above_the_free_gas_eV": {"r²SCAN+rVV10": 1.93, "rev-vdW-DF2": 2.01, "PBE0-D3(BJ)": 1.68, "r²SCAN": 2.34}, "r²SCAN+rVV10": {"it_is": "a converged saddle", "zero-point_energy_above_the_free_gas's_eV": 0.02, "gas's_wavenumbers_per_cm": [90, 170], "nearest_contacts_Å": "Xe···H 2.00, Xe···H 2.74, Xe···Si 2.92, Xe···N 3.00, Xe···N 3.00, Xe···N 3.09", "gas's_Bader_charge": 0.07, "from_its_centre_to_the_untouched_film's_nearest_atom_Å": 1.65, "film's_largest_move_Å": "H 0.38", "film's_strain_energy_eV": 0.63, "film's_bonds_changed": "none", "film's_atoms_within_4_Å_of_that_centre": "H -0.80 0.41 1.79; H 2.01 -1.84 0.22; Si -0.39 0.03 -2.89; N -1.14 0.70 2.69; N -0.27 -1.70 -2.46; N 1.99 -2.26 -0.71; B 2.52 0.50 -1.74; H -1.09 -2.87 0.49; N 0.67 3.07 -0.52; Si 0.47 -2.88 -1.31; N -2.15 0.55 -2.40; B 2.03 2.61 -0.14; N 2.81 1.57 -0.81; C 1.47 0.60 -2.92; N 0.01 2.87 1.80; N -0.42 -3.48 0.03; B -0.25 3.47 0.47; B -0.70 2.06 2.86; B 2.90 -1.85 -1.73; Si -2.15 -0.64 3.18; N -2.46 -2.07 2.21; H 0.69 3.62 -1.39"}}, "barrier_to_diffusion_eV": {"r²SCAN+rVV10": 2.16, "rev-vdW-DF2": 2.2, "PBE0-D3(BJ)": 2.02, "r²SCAN": 2.12}, "the_step_across_that_top_in_r²SCAN+rVV10": {"gas's_move_Å": 3.7, "film's_largest_move_Å": 1.4, "smallest_ring_found_that_the_gas_passes_through": "Si₅B₄CN₈", "top_above_the_minima_on_its_two_sides,_at_the_relaxations'_settings_eV": [0.38, 2.18]}}, "cell 3": {"search": "The potential tried 72 windows and relaxed 14 hops among 35 sites, in 11,075 force calls. The path repeats after 11.2 Å. DFT was run at 3 of its 4 tops, and at 0 of rival paths.", "highest_top": {"energy_above_the_free_gas_eV": {"r²SCAN+rVV10": 3.34, "rev-vdW-DF2": 3.4, "PBE0-D3(BJ)": 2.97, "r²SCAN": 3.77}, "r²SCAN+rVV10": {"it_is": "a converged saddle", "zero-point_energy_above_the_free_gas's_eV": 0.02, "gas's_wavenumbers_per_cm": [130, 140], "nearest_contacts_Å": "Xe···H 2.65, Xe···B 2.77, Xe···N 2.87, Xe···N 2.88, Xe···N 2.97, Xe···N 3.04", "gas's_Bader_charge": 0.06, "from_its_centre_to_the_untouched_film's_nearest_atom_Å": 1.2, "film's_largest_move_Å": "H 2.92", "film's_strain_energy_eV": 2.17, "part_of_that_which_stays_once_the_film_is_relaxed_without_the_gas_eV": 0.88, "film's_bonds_changed": {"broken": {"B–N": 1}, "made": {"B–N": 1}}, "film's_atoms_within_4_Å_of_that_centre": "H 1.25 1.97 -1.27; B -2.66 0.40 0.65; N -0.93 -2.58 -0.86; N -2.01 1.47 1.44; N 2.01 2.10 -0.61; N 2.89 -0.75 -0.55; B 2.53 -1.75 0.52; B -1.49 -1.89 -2.08; H -2.07 2.30 0.83; N -2.27 -0.77 -2.16; B 0.46 -3.07 -0.94; Si -0.62 2.23 2.42; C 1.49 -2.98 0.35; N -3.04 -0.84 1.24; N 0.07 3.30 1.28; Si 3.31 1.02 -0.77; N 0.76 1.47 3.18; C -3.53 1.04 -0.41; N -0.70 -3.13 1.92; Si 1.71 3.28 0.58; H 0.56 0.69 3.80; Si -1.35 -3.65 0.38"}}, "barrier_to_diffusion_eV": {"r²SCAN+rVV10": 3.89, "rev-vdW-DF2": 3.94, "PBE0-D3(BJ)": 3.57, "r²SCAN": 3.9}, "the_step_across_that_top_in_r²SCAN+rVV10": {"gas's_move_Å": 5.5, "film's_largest_move_Å": 1.6, "smallest_ring_found_that_the_gas_passes_through": "Si₄B₄C₂N₆", "top_above_the_minima_on_its_two_sides,_at_the_relaxations'_settings_eV": [3.05, 0.27]}}, "cell 4": {"search": "The potential tried 71 windows and relaxed 28 hops among 40 sites, in 16,063 force calls. The path repeats after 11.2 Å. DFT was run at 6 of its 10 tops, and at 5 of rival paths.", "highest_top": {"energy_above_the_free_gas_eV": {"r²SCAN+rVV10": 6.15, "rev-vdW-DF2": 6.57, "PBE0-D3(BJ)": 5.49, "r²SCAN": 6.52}, "r²SCAN+rVV10": {"it_is": "a structure that was relaxed across the path, where the energy was still rising", "zero-point_energy_above_the_free_gas's_eV": 0.02, "gas's_wavenumbers_per_cm": [110, 140], "nearest_contacts_Å": "Xe···H 2.35, Xe···H 2.81, Xe···N 2.86, Xe···N 2.92, Xe···C 3.05, Xe···N 3.06", "gas's_Bader_charge": 0.06, "from_its_centre_to_the_untouched_film's_nearest_atom_Å": 1.73, "film's_largest_move_Å": "N 1.78", "film's_strain_energy_eV": 4.94, "part_of_that_which_stays_once_the_film_is_relaxed_without_the_gas_eV": 2.85, "film's_bonds_changed": {"broken": {"Si–C": 1, "B–N": 3}, "made": {"Si–N": 1, "B–B": 1}}, "film's_atoms_within_4_Å_of_that_centre": "H 1.50 0.99 1.51; H -2.01 -1.58 -1.15; N -1.24 -2.57 0.13; N 2.40 1.23 1.12; C 2.62 -1.56 -0.22; N -1.61 2.31 -1.19; B -1.50 -0.40 -2.70; Si -0.45 1.85 -2.62; N -2.45 -1.00 -1.93; N 1.29 1.82 -2.46; N -0.60 0.31 -3.32; B 2.85 -1.03 -1.52; N -1.18 -1.52 2.81; Si -2.21 -2.15 1.47; Si 0.06 -3.37 0.75; Si 3.49 -0.07 0.62; B 2.55 2.63 0.69; N 1.60 3.39 -0.14; N 2.82 -0.17 -2.59; N 0.73 -3.01 2.29; B -3.00 1.94 -1.52; B 1.94 0.78 -3.30; B -1.47 3.62 -0.58"}}, "barrier_to_diffusion_eV": {"r²SCAN+rVV10": 5.87, "rev-vdW-DF2": 6.2, "PBE0-D3(BJ)": 5.41, "r²SCAN": 5.76}}, "cell 5": {"search": "The potential tried 72 windows and relaxed 10 hops among 22 sites, in 10,386 force calls. The path repeats after 11.0 Å. DFT was run at 1 of its 2 tops, and at 1 of rival paths.", "highest_top": {"energy_above_the_free_gas_eV": {"r²SCAN+rVV10": 3.08, "rev-vdW-DF2": 3.0, "PBE0-D3(BJ)": 2.7, "r²SCAN": 3.52}, "r²SCAN+rVV10": {"it_is": "a converged saddle", "zero-point_energy_above_the_free_gas's_eV": 0.02, "gas's_wavenumbers_per_cm": [90, 190], "nearest_contacts_Å": "Xe···B 2.46, Xe···H 2.52, Xe···N 2.79, Xe···N 2.83, Xe···N 2.94, Xe···N 2.98", "gas's_Bader_charge": 0.09, "from_its_centre_to_the_untouched_film's_nearest_atom_Å": 1.78, "film's_largest_move_Å": "H 1.09", "film's_strain_energy_eV": 1.21, "film's_bonds_changed": "none", "film's_atoms_within_4_Å_of_that_centre": "B 0.07 1.55 1.90; H -1.94 1.22 1.05; N 0.39 -1.75 -2.15; N -1.46 1.53 1.88; N 1.49 1.16 -2.26; N 0.72 0.61 2.83; H 2.29 0.96 -1.66; Si 0.69 -0.21 -2.95; B -0.87 -2.36 -1.74; N -0.19 -2.16 2.33; Si -0.29 -0.73 3.30; C 1.51 -3.04 0.20; N -0.89 0.42 -3.37; C 0.69 2.99 1.75; Si 1.78 -2.63 -1.57; N -2.14 -1.80 -2.25; B 1.19 2.62 -2.30; Si 0.25 3.80 0.17; N -1.37 3.58 -0.19; Si 1.50 -2.85 2.09; N 1.40 3.43 -1.05; N -0.86 -3.65 -0.92; B -1.88 1.17 3.20"}}, "barrier_to_diffusion_eV": {"r²SCAN+rVV10": 3.61, "rev-vdW-DF2": 3.52, "PBE0-D3(BJ)": 3.28, "r²SCAN": 3.7}, "the_step_across_that_top_in_r²SCAN+rVV10": {"gas's_move_Å": 10.9, "film's_largest_move_Å": 1.5, "smallest_ring_found_that_the_gas_passes_through": "Si₅B₂C₂N₅", "top_above_the_minima_on_its_two_sides,_at_the_relaxations'_settings_eV": [3.59, 3.62]}}}, "notes_on_the_results": {"doubts": ["At cell 1's lowest site, the film has settled 0.04 eV below its first form, even with the gas taken out, so that energy counts from the settled film.", "The relaxations from the two sides of cell 4's highest top ended in about the same place, so DFT hasn't shown what it joins.", "At cell 4's highest top, the relaxation stopped at its limit, with forces of up to 1.89 eV/Å.", "At cell 4's highest top, no saddle was accepted, and the energy was still rising along the proposed direction, so that value could be too low or too high.", "In cell 4, r²SCAN+rVV10 confirmed no saddle at 2 of the path's tops, and slid well aside and below the proposal there, so the value may be too low.", "At cell 4's lowest site, the film has settled 0.03 eV below its first form, even with the gas taken out, so that energy counts from the settled film."]}, "run_times": ["r²SCAN+rVV10 relaxation and vibrations of the free gas, in VASP (1 atoms): 48 s on 16 vCPUs (AMD EPYC).", "single points in r²SCAN+rVV10, then rev-vdW-DF2, then r²SCAN, then PBE0-D3(BJ), in VASP, 18 runs (1 to 125 atoms): 169 to 1,530 s each on 16 vCPUs (AMD EPYC, Intel Xeon).", "r²SCAN+rVV10 relaxation of the film alone, in VASP, 11 runs (124 atoms): 172 to 772 s each on 16 vCPUs (AMD EPYC, Intel Xeon).", "the search for sites and paths with the learned potential PET-MAD-S 1.6, 5 runs (125 atoms): 1,570 to 3,439 s each on 16 vCPUs (AMD EPYC, Intel Xeon).", "r²SCAN+rVV10 relaxation of the gas at a site, in VASP, 10 runs (125 atoms): 150 to 926 s each on 16 vCPUs (AMD EPYC, Intel Xeon).", "r²SCAN+rVV10 search for the saddle at a top, in VASP, 18 runs (125 atoms): 268 to 6,891 s each on 16 vCPUs (AMD EPYC, Intel Xeon).", "r²SCAN+rVV10 relaxations from both sides of the highest top, in VASP, 5 runs (125 atoms): 1,174 to 3,387 s each on 16 vCPUs (AMD EPYC, Intel Xeon).", "single points in r²SCAN+rVV10, in VASP, 10 runs (124 atoms): 214 to 400 s each on 16 vCPUs (AMD EPYC, Intel Xeon).", "r²SCAN+rVV10 vibrations of the gas in the held film, in VASP, 10 runs (125 atoms): 301 to 595 s each on 16 vCPUs (AMD EPYC, Intel Xeon)."]}